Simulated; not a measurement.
{"formula": "Ba2AgMoO6", "space_group": "C2/m", "property": "relaxed structure and formation energy", "method": {"name": "r²SCAN", "program": "dft", "known_error": "On oxides and halides in our tests, it missed measured formation enthalpies by 0.07 eV per atom and volumes by 1% on average. Its competing phases and elements may have used any of our builds. Put on one zero, their energies agreed within 0.13 meV per atom in nine of ten, but about one magnetic run in fifty ended in another state."}, "notes": ["A learned potential took the relaxation's first steps, and DFT finished it. No distortion of lower symmetry was looked for, except any that an order of spins or orbitals brings, so the crystal may be unstable against one.", "The hull is built from a list of measured and predicted phases of these elements, in the same method. Most of those were relaxed by a learned potential and then loosely by DFT, which in a few left the potential's cell as it was.", "In our tests the cohesive energies of 22 transition metals missed by 0.4 eV per atom on average, and a compound carries its elements' errors in proportion.", "A label such as O1 counts that element's sites, in the structure's order.", "The formation energy is relative to fcc Ag, bcc Ba, bcc Mo and O₂ molecules.", "Our list of phases has no other structure of this formula, so none was compared.", "Its gap is called direct or indirect in the zone of the magnetic cell, which is twice as large as the crystal's primitive cell and folds its bands.", "r²SCAN can choose the wrong magnetic order, or give one to a crystal that really has none."], "caution": "Some of these results are doubtful; see the notes after them.", "values": {"formation_energy_eV_per_atom": -2.243, "energy_above_hull_meV_per_atom": 66, "cohesive_energy_eV_per_atom": 5.2, "band_gap_eV": 0.08, "gap_is_direct": false, "least_direct_gap_eV": 0.12, "density_g_per_cm3": 6.61, "volume_Å3_per_atom": 14.44, "magnetic_order": "antiferromagnetic", "kind_of_order_is_decided_in_this_method": true, "net_moment_μB_per_formula_unit": 0.0, "dimensions_of_bonding": 3, "is_polar": false, "nearest_neighbours_Å": {"Mo–O": 1.91, "Ag–O": 2.11, "Ba–O": 2.75}, "neighbours": {"Ag": "6 O (2 at 2.11 and 4 at 2.35 Å) [AgO₆ octahedron, uneven bonds]", "Ba": "12 O at 2.75 to 3.29 Å [distorted BaO₁₂ cuboctahedron]", "Mo": "6 O (4 at 1.91 and 2 at 1.93 Å) [MoO₆ octahedron]", "O1": "1 Mo at 1.93 Å, 1 Ag at 2.11 Å (Mo–O–Ag 165°) and 4 Ba (1 at 2.75, 2 at 3.00 and 1 at 3.29 Å)", "O2": "1 Mo at 1.91 Å, 1 Ag at 2.35 Å (Mo–O–Ag 170°) and 4 Ba at 2.80 to 3.07 Å"}, "shortest_distances_of_other_pairs_Å": {"Ag–Ba": 3.59, "Ba–Mo": 3.59}, "lowest_mixture_of_other_formulas": [{"formula": "Ba2MoO5", "space_group": "Pna2_1", "share_of_atoms": 0.533, "formation_energy_eV_per_atom": -2.823, "structure_is_by_analogy": true}, {"formula": "BaMoO4", "space_group": "I4_1/a", "share_of_atoms": 0.2, "formation_energy_eV_per_atom": -2.761, "structure_is_from": "the Materials Project"}, {"formula": "BaAg2O4", "space_group": "I4_1/a", "share_of_atoms": 0.175, "formation_energy_eV_per_atom": -1.074, "structure_is_by_analogy": true}, {"formula": "BaAg6O4", "space_group": "Pnna", "share_of_atoms": 0.092, "formation_energy_eV_per_atom": -0.687, "structure_is_from": "the Materials Project"}], "energy_above_that_mixture_meV_per_atom": 66}, "structure": {"cell": {"a": 10.015, "b": 5.966, "c": 6.039, "beta": 126.84}, "sites": [["Ag", "2a", 0, 0, 0], ["Ba", "4i", 0.2503, 0, 0.7514], ["Mo", "2d", 0, 0.5, 0.5], ["O", "4i", 0.2613, 0, 0.2173], ["O", "8j", 0.0226, 0.2743, 0.3005]], "relaxed_in": "r²SCAN", "before_relaxation": {"source": "a calculated one from the Alexandria database", "space_group": "C2/m", "cell": {"a": 10.249, "b": 6.006, "c": 6.084, "beta": 126.21}, "sites": [["Ag", "2a", 0, 0, 0], ["Ba", "4i", 0.2503, 0, 0.7501], ["Mo", "2d", 0, 0.5, 0.5], ["O", "4i", 0.2661, 0, 0.2185], ["O", "8j", 0.0245, 0.2715, 0.3]]}}, "notes_on_the_results": {"notes": ["Through its 6 O, Ag shares faces with 8 Ba, and corners with 6 Mo. Through its 12 O, Ba shares faces with 4 Ag, 6 Ba and 4 Mo, and corners with 12 Ba. Through its 6 O, Mo shares faces with 8 Ba, and corners with 6 Ag.", "Against the structure on which the magnetic orders were first compared, the lowest one's relaxation strains the crystal by up to 1.7% and shifts atoms by up to 0.04 Å.", "Without a U, the gap in r²SCAN of a compound with moments on an open d shell can be several times too narrow."]}, "run_times": {"relaxation_and_ground_state": ["The learned potential PET-MAD, first guess at the structure, which DFT may not use (10 atoms): 12 s on 4 vCPUs (AMD EPYC).", "r²SCAN single point, 6 runs (10 atoms): from 9 s (5×5×5 k-mesh, light settings) to 21 s (128 k-points, spin-polarised, light settings) on 4 vCPUs (AMD EPYC), summing to 93 s.", "r²SCAN single point, 9 runs (spin-polarised): from 7 s (20 atoms, 64 k-points, light settings) to 25 s (20 atoms, 288 k-points) on 16 vCPUs (AMD EPYC), summing to 2.0 min.", "r²SCAN relaxation, 3 runs (spin-polarised): from 24 s (10 atoms, 576 k-points, 5 steps) to 33 s (20 atoms, 192 k-points, 7 steps) on 16 vCPUs (AMD EPYC), summing to 85 s.", "r²SCAN single point with band energies, 3 runs (20 atoms, 288 k-points, spin-polarised): from 33 s (bands at 41 k-points) to 58 s (bands at 150 k-points) on 16 vCPUs (AMD EPYC), summing to 2.1 min.", "Together these used 95 vCPU-minutes."]}}